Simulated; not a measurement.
{"formula": "Y2TiMoO8", "space_group": "I-4", "property": "Seebeck coefficient against doping and temperature", "of": {"carriers": "electrons"}, "method": {"name": "Boltzmann equation at a constant relaxation time, on r²SCAN's bands with spin–orbit coupling", "program": "The DFT code and BoltzTraP2 26.3.1", "known_error": "In our only tests with gaps over 1 eV in r²SCAN, on three oxides and TiCoSb, whose gaps reach 2.2 eV, it fell short of all 14 measured coefficients, typically by a third."}, "notes": ["BoltzTraP2 interpolated the bands from 137 k-points that symmetry leaves distinct, and misses further points near the edges by about 1 meV.", "Each mass is that of one parabolic band with as many electrons and the same conductivity or Seebeck coefficient.", "While one sign of carrier conducts, the coefficient depends on how the relaxation time changes with energy, and not on its length. The second set of values has scattering in proportion to the density of states, which in doped crystals missed measurements by more, nearly always falling short, and sometimes had the wrong sign.", "Doping only moves the Fermi level in the static crystal's bands, which is crude at 10²¹ per cm³. Phonon drag and polarons are left out, and whether the crystal can be so doped or so heated isn't calculated.", "The remaining notes are on the crystal's structure and ground state.", "The gap in r²SCAN is typically 20 to 30% too narrow, by our tests."], "caution": "Some of these results are doubtful; see the notes after them.", "structure": {"cell": {"a": 5.138, "c": 11.02}, "sites": [["Y", "2a", 0, 0, 0], ["Y", "2c", 0, 0.5, 0.25], ["Ti", "2b", 0, 0, 0.5], ["Mo", "2d", 0, 0.5, 0.75], ["O", "8g", 0.1613, 0.2517, 0.834], ["O", "8g", 0.1695, 0.7467, 0.4114]], "relaxed_in": "r²SCAN", "starting_structure": "a guess, made by putting other elements into another crystal's structure, and relaxing or resizing it with learned potentials"}, "values": {"net_doping_per_cm3": [1e+18, 1e+19, 1e+20, 1e+21], "seebeck_coefficient_microvolt_per_K": {"300 K": [-699, -501, -303, -118], "600 K": [-764, -566, -368, -172], "900 K": [-796, -597, -399, -200]}, "seebeck_coefficient_with_scattering_by_density_of_states_microvolt_per_K": {"300 K": [-667, -469, -271, -75], "600 K": [-727, -529, -330, -133], "900 K": [-770, -572, -374, -178]}, "seebeck_coefficient_by_axis_microvolt_per_K": {"a": {"300 K": [-697, -499, -301, -114], "600 K": [-761, -562, -364, -168], "900 K": [-792, -593, -395, -196]}, "c": {"300 K": [-871, -672, -472, -245], "600 K": [-860, -662, -462, -251], "900 K": [-868, -670, -471, -267]}}, "conductivity_over_relaxation_time_1e18_per_ohm_m_s": {"300 K": [0.0077, 0.077, 0.76, 6.8], "600 K": [0.0055, 0.055, 0.55, 4.9], "900 K": [0.004, 0.04, 0.39, 3.5]}, "conductivity_over_relaxation_time_by_axis_1e18_per_ohm_m_s": {"a": {"300 K": [0.011, 0.11, 1.1, 9.9], "600 K": [0.008, 0.08, 0.79, 6.9], "900 K": [0.0056, 0.056, 0.56, 5.0]}, "c": {"300 K": [0.00028, 0.0028, 0.03, 0.53], "600 K": [0.00058, 0.0058, 0.059, 0.67], "900 K": [0.00062, 0.0062, 0.062, 0.63]}}, "fermi_level_above_the_conduction_band_bottom_eV": {"300 K": [-0.16, -0.1, -0.04, 0.05], "600 K": [-0.37, -0.25, -0.13, 0.01], "900 K": [-0.6, -0.42, -0.24, -0.05]}, "conductivity_mass_in_electron_masses": {"300 K": [3.7, 3.7, 3.7, 4.2], "600 K": [5.1, 5.1, 5.2, 5.8], "900 K": [7.1, 7.1, 7.2, 7.9]}, "seebeck_mass_in_electron_masses": {"300 K": [4.9, 4.9, 4.8, 4.4], "600 K": [4.1, 4.1, 4.0, 3.7], "900 K": [3.5, 3.5, 3.4, 3.2]}, "highest_power_factor_over_relaxation_time_1e10_W_per_m_K2_s": {"300 K": 10, "600 K": 14, "900 K": 14}, "doping_at_that_power_factor_per_cm3": {"300 K": 5e+20, "600 K": 8e+20, "900 K": 1e+21}, "seebeck_coefficient_at_that_power_factor_microvolt_per_K": {"300 K": -169, "600 K": -188, "900 K": -200}, "gap_of_these_bands_eV": 2.77}, "ground_state": {"method": "r²SCAN", "program": "dft", "energy_above_hull_meV_per_atom": 0, "magnetic_order": "none"}, "notes_on_the_results": {"notes": ["The bands have a gap of 2.77 eV, against a gap of 2.77 eV without spin–orbit coupling.", "Within 0.3 eV of their bottom, the conduction bands have minima at the zone-boundary point k = (0.5, 0.5, 0) (one valley), at the zone-boundary point k = (0, 0, 1) (one valley, 0.06 eV higher) and at the zone-boundary point k = (0, 0, 1) (one valley, 0.26 eV higher). Here k is in the reciprocal axes of the conventional cell. Valleys with a barrier of under 15 meV between them count as one.", "The values without an axis are for grains of all orientations side by side. It can conduct under 5% as well along c as it does at best, so the coefficient there is of little use.", "The highest power factor is sought among the dopings of 10¹⁷ to 10²¹ per cm³ that give the coefficient the carriers' own sign, and leave the Fermi level within 0.5 eV of the gap. At 900 K it is still rising at one of those limits."]}, "run_times": {"this_property": ["r²SCAN+SOC single point with band energies, 2 runs (12 atoms, 75 k-points): 18 s (bands at 44 k-points) and 59 s (bands at 129 k-points) on 16 vCPUs (Intel Xeon).", "BoltzTraP2, band interpolation and Boltzmann transport (12 atoms, 16 bands, 137 irreducible k-points): 7 s on 4 vCPUs (Intel Xeon).", "BoltzTraP2, band interpolation and search for valleys (12 atoms, 16 bands, 137 irreducible k-points): 3 s on 4 vCPUs (Intel Xeon).", "Together these used 21 vCPU-minutes."]}}